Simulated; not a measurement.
{"formula": "Li3N", "space_group": "P6/mmm", "property": "relaxed structure and ground state", "method": {"name": "MS2", "program": "VASP 6.6.1", "in_general": "The crystal is relaxed with density functional theory in VASP, a plane-wave PAW code, using MS2, a meta-GGA functional, with spin. DFT starts from a learned potential's guess (PET-MAD or PET-OMat) where that lies near the starting structure, and from the starting structure too where the guess goes far. A few collinear magnetic orders are tried wherever a moment survives, and the relaxation keeps the starting symmetry unless such an order lowers it. All this is at 0 K, for perfectly ordered crystals, without zero-point energy, spin–orbit coupling, a Hubbard U or long-range dispersion forces. VASP gives the energies, forces and stresses, and our own optimiser moves the atoms and the cell, with the stress corrected for the finite cutoff. In our tests, runs on one structure settled in states up to 0.17 eV per atom apart, and volumes were up to 8% too small."}, "values": {"volume_Å3_per_atom": 10.64, "density_g_per_cm3": 1.36, "formation_energy_eV_per_atom": -0.397, "band_gap_eV": 1.28, "least_direct_gap_eV": 1.49, "magnetic_order": "none"}, "structure": {"cell": {"a": 3.583, "c": 3.829}, "sites": [["Li", "1a", 0, 0, 0], ["Li", "2d", "1/3", "2/3", 0.5], ["N", "1b", 0, 0, 0.5]], "relaxed_in": "MS2", "starting_structure": "a measured one from the Crystallography Open Database", "before_relaxation": {"space_group": "P6/mmm", "cell": {"a": 3.677, "c": 3.88}, "sites": [["Li", "1a", 0, 0, 0], ["Li", "2d", "1/3", "2/3", 0.5], ["N", "1b", 0, 0, 0.5]]}}, "measured": ["Measured at an unlisted temperature: a = 3.677 Å and c = 3.880 Å (Cabana et al., Inorganic Chemistry, 2004; COD 4311893). The relaxed volume is 6.3% smaller."], "notes_on_the_results": {"notes": ["Relaxed Li₃N: space group P6/mmm, 4 atoms in the primitive cell, 10.64 Å³ per atom, 1.36 g/cm³", "Neighbours: Li1 has 2 N at 1.91 Å (180° apart). Li2 has 3 Li at 2.07 Å and 3 N at 2.07 Å. N has 8 Li (2 at 1.91 and 6 at 2.07 Å) [NLi₈ hexagonal bipyramid].", "Formation energy: −0.397 eV per atom, from bcc Li (space group Im-3m) and N₂ molecules.", "Magnetism: no moments survive from a start with parallel spins.", "Band gap (MS2): 1.28 eV, indirect, from A to Γ. The least direct gap is 1.49 eV, at Γ."]}, "run_times": {"this_calculation": ["VASP, MS2 single point, 2 runs (4 atoms): 22 s (5×5×5 k-mesh, spin-polarised, light settings) and 26 s (648 k-points) on 4 vCPUs (Intel Xeon).", "The learned potential PET-OMat, finite-difference Hessian to precondition DFT's relaxation, 2 runs (4 atoms): 6 to 14 s each on 4 vCPUs.", "VASP, MS2 relaxation, 2 runs (4 atoms, 3 steps): 59 s (648 k-points) and 60 s (5×5×5 k-mesh) on 4 vCPUs.", "VASP, MS2 single point with band energies (4 atoms, 294 k-points, bands at 140 k-points): 68 s on 4 vCPUs (Intel Xeon).", "Together these used 17 vCPU-minutes."]}}